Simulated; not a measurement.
{"formula": "PbAs2O6", "space_group": "P-31m", "property": "Seebeck coefficient against doping and temperature", "of": {"carriers": "electrons"}, "method": {"name": "Boltzmann equation at a constant relaxation time, on r²SCAN's bands with spin–orbit coupling", "program": "The DFT code and BoltzTraP2 26.3.1", "known_error": "In our only tests with gaps over 1 eV in r²SCAN, on three oxides and TiCoSb, whose gaps reach 2.2 eV, it fell short of all 14 measured coefficients, typically by a third."}, "notes": ["BoltzTraP2 interpolated the bands from 180 k-points that symmetry leaves distinct, and misses further points near the edges by about 1 meV.", "Each mass is that of one parabolic band with as many electrons and the same conductivity or Seebeck coefficient.", "The values without an axis are for grains of all orientations side by side.", "While one sign of carrier conducts, the coefficient depends on how the relaxation time changes with energy, and not on its length. The second set of values has scattering in proportion to the density of states, which in doped crystals missed measurements by more, nearly always falling short, and sometimes had the wrong sign.", "The highest power factor is sought among the dopings of 10¹⁷ to 10²¹ per cm³ that give the coefficient the carriers' own sign, and leave the Fermi level within 0.5 eV of the gap.", "Doping only moves the Fermi level in the static crystal's bands, which is crude at 10²¹ per cm³. Phonon drag and polarons are left out, and whether the crystal can be so doped or so heated isn't calculated.", "The remaining notes are on the crystal's structure and ground state.", "The gap in r²SCAN is typically 20 to 30% too narrow, by our tests.", "With spin–orbit coupling a gap in r²SCAN is usually too narrow, so it needn't be nearer the real one than the gap without."], "caution": "Some of these results are doubtful; see the notes after them.", "values": {"net_doping_per_cm3": [1e+18, 1e+19, 1e+20, 1e+21], "seebeck_coefficient_microvolt_per_K": {"300 K": [-366, -180, -53, null], "600 K": [-458, -264, -101, null], "900 K": [-513, -318, -142, null]}, "seebeck_coefficient_with_scattering_by_density_of_states_microvolt_per_K": {"300 K": [-315, -136, -28, null], "600 K": [-404, -212, -59, null], "900 K": [-455, -260, -88, null]}, "seebeck_coefficient_by_axis_microvolt_per_K": {"a": {"300 K": [-366, -180, -54, null], "600 K": [-458, -264, -102, null], "900 K": [-514, -318, -142, null]}, "c": {"300 K": [-366, -179, -53, null], "600 K": [-457, -263, -101, null], "900 K": [-513, -317, -142, null]}}, "conductivity_over_relaxation_time_1e18_per_ohm_m_s": {"300 K": [0.073, 0.72, 6.4, null], "600 K": [0.069, 0.68, 6.1, null], "900 K": [0.064, 0.63, 5.8, null]}, "conductivity_over_relaxation_time_by_axis_1e18_per_ohm_m_s": {"a": {"300 K": [0.074, 0.73, 6.5, null], "600 K": [0.07, 0.69, 6.3, null], "900 K": [0.065, 0.64, 5.9, null]}, "c": {"300 K": [0.071, 0.7, 6.1, null], "600 K": [0.066, 0.65, 5.9, null], "900 K": [0.061, 0.61, 5.5, null]}}, "fermi_level_above_the_conduction_band_bottom_eV": {"300 K": [-0.04, 0.03, 0.19, null], "600 K": [-0.15, -0.02, 0.18, null], "900 K": [-0.27, -0.09, 0.15, null]}, "conductivity_mass_in_electron_masses": {"300 K": [0.39, 0.39, 0.44, null], "600 K": [0.41, 0.42, 0.46, null], "900 K": [0.44, 0.45, 0.49, null]}, "seebeck_mass_in_electron_masses": {"300 K": [0.37, 0.37, 0.39, null], "600 K": [0.38, 0.38, 0.39, null], "900 K": [0.39, 0.39, 0.41, null]}, "highest_power_factor_over_relaxation_time_1e10_W_per_m_K2_s": {"300 K": 2.4, "600 K": 6.6, "900 K": 12}, "doping_at_that_power_factor_per_cm3": {"300 K": 2e+19, "600 K": 6e+19, "900 K": 1e+20}, "seebeck_coefficient_at_that_power_factor_microvolt_per_K": {"300 K": -137, "600 K": -135, "900 K": -140}, "gap_of_these_bands_eV": 2.86}, "structure": {"cell": {"a": 4.889, "c": 5.528}, "sites": [["Pb", "1a", 0, 0, 0], ["As", "2d", "1/3", "2/3", 0.5], ["O", "6k", 0.3841, 0, 0.3127]], "relaxed_in": "r²SCAN", "starting_structure": "a calculated one from the Materials Project"}, "ground_state": {"method": "r²SCAN", "program": "dft", "energy_above_hull_meV_per_atom": 0, "magnetic_order": "none"}, "notes_on_the_results": {"notes": ["The bands have a gap of 2.86 eV, against a gap of 3.03 eV without spin–orbit coupling.", "Within 0.3 eV of their bottom, the conduction bands have minima at A (one valley). Valleys with a barrier of under 15 meV between them count as one.", "A null Seebeck coefficient at one doping is where the Fermi level would lie over 0.5 eV beyond the gap, which wasn't calculated."]}, "run_times": {"this_property": ["r²SCAN+SOC single point with band energies, 3 runs (9 atoms, 81 k-points): from 8 s (bands at 37 k-points) to 18 s (bands at 128 k-points) on 16 vCPUs (Intel Xeon), summing to 36 s.", "BoltzTraP2, band interpolation and Boltzmann transport (9 atoms, 2 bands, 180 irreducible k-points): 5 s on 4 vCPUs (AMD EPYC).", "BoltzTraP2, band interpolation and search for valleys (9 atoms, 2 bands, 180 irreducible k-points): 3 s on 4 vCPUs (AMD EPYC).", "Together these used 10 vCPU-minutes."]}}